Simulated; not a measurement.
{"formula": "Sr3Ga2S6", "space_group": "C2/c", "property": "refractive index and optical absorption", "method": {"name": "r²SCAN by independent particles, moved to HSE06's gap, without excitons, local fields, phonons or spin–orbit coupling", "program": "dft", "known_error": "In our tests on 54 crystals with direct gaps over 1.2 eV, it missed the refractive index measured below the gap by 3% on average, while Abbe numbers were about a quarter too high, and absorption near the edge was often only half the measured."}, "notes": ["The onsets share the error of HSE06's gap. In our tests on 150 semiconductors to which it gave 1 to 4 eV, HSE06 missed the measured gap by 0.3 eV on average, and was up to about 1 eV too narrow in ionic ones.", "The remaining notes are on the crystal's structure and ground state.", "The gap in r²SCAN is typically 20 to 30% too narrow, by our tests."], "values": {"refractive_index_at_long_wavelengths": 2.17, "electronic_permittivity": 4.73, "refractive_index_at_589_nm": 2.25, "refractive_index_at_589_nm_by_polarisation": {"at 4° from c": 2.22, "along b": 2.26, "nearly perpendicular to the bc plane": 2.29}, "birefringence_at_long_wavelengths": 0.065, "birefringence_at_589_nm": 0.073, "abbe_number": 21, "onset_of_direct_absorption_at_1_per_μm_eV": 4.3, "onset_above_band_gap_eV": 0.31, "onset_of_direct_absorption_at_10_per_μm_eV": 4.61, "direct_absorption_at_589_nm_per_μm": 0, "efficiency_of_an_ideal_solar_cell_0.5_μm_thick_by_direct_absorption_percent": 0.0}, "structure": {"cell": {"a": 8.843, "b": 13.969, "c": 8.815, "beta": 90.31}, "sites": [["Sr", "4e", 0, 0.032, 0.25], ["Sr", "8f", 0.0962, 0.3643, 0.0042], ["Ga", "8f", 0.1819, 0.1615, 0.569], ["S", "8f", 0.0665, 0.139, 0.9672], ["S", "8f", 0.1768, 0.4529, 0.3257], ["S", "8f", 0.2093, 0.3118, 0.6691]], "relaxed_in": "r²SCAN", "starting_structure": "a guess, made by putting other elements into another crystal's structure, and relaxing or resizing it with learned potentials"}, "ground_state": {"method": "r²SCAN", "program": "dft", "energy_above_hull_meV_per_atom": 52, "magnetic_order": "none"}, "notes_on_the_results": {"notes": ["Every transition is moved up by 0.66 eV, which makes the least direct gap 3.99 eV, as in HSE06. That is also its band gap.", "The transition across r²SCAN's least direct gap, at Γ, is forbidden or nearly so: its Kane energy 2|p|²/m is under 0.01 eV. The first transition at that point whose mean Kane energy is 1 eV or more lies 0.20 eV higher.", "Direct absorption that is under 1 per μm, but can still matter in a thick piece, begins at the least direct gap of 3.99 eV.", "Some polarisation reaches 1 per μm at 4.21 eV, and at 4.45 eV all of them do, a spread of 0.24 eV. The first polarisation lies at 5° from c and the last perpendicular to the bc plane, 88° apart.", "Up to 11 eV, the mean ε₂, smoothed by 0.1 eV, has a peak of 8.4 at 7.5 eV."]}, "run_times": {"this_property": ["HSE06 single point with band energies (22 atoms, 12 k-points, bands at 3 k-points): 25 s on 16 vCPUs (AMD EPYC).", "r²SCAN single point with independent-particle optics (22 atoms, 32 k-points, 222 bands, k·p interpolation between the k-points): 3.0 min on 4 vCPUs (AMD EPYC).", "r²SCAN single point with independent-particle optics (22 atoms, 32 k-points, 1 k-point for the optics, 74 empty bands): 46 s on 4 vCPUs (AMD EPYC).", "Together these used 22 vCPU-minutes."]}}